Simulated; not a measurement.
{"formula": "Yb2HgO4", "space_group": "C2/m", "property": "relaxed structure and formation energy", "method": {"name": "r²SCAN", "program": "our DFT code", "known_error": "On oxides and halides in our tests, it missed measured formation enthalpies by 0.07 eV per atom and volumes by 1% on average. Its competing phases and elements may have used any of our builds. Put on one zero, their energies agreed within 0.13 meV per atom in nine of ten, but about one magnetic run in fifty ended in another state."}, "notes": ["A learned potential took the relaxation's first steps, and DFT finished it. No distortion of lower symmetry was looked for, except any that an order of spins or orbitals brings, so the crystal may be unstable against one.", "The values with spin–orbit coupling rest on a further run, with no atom moved and the spins started along c. All the others leave it out. In our tests on six compounds, our DFT code and VASP differed by 0.01 eV per atom on average in the coupling's effect on the formation energy.", "The hull is built from a list of measured and predicted phases of these elements, in the same method. Most of those were relaxed by a learned potential and then loosely by DFT, which in a few left the potential's cell as it was.", "A label such as Yb1 counts that element's sites, in the structure's order.", "The formation energy is relative to fcc Yb, solid Hg and O₂ molecules.", "Our list of phases has no other structure of this formula, so none was compared.", "r²SCAN binds trivalent Yb too weakly, by about 0.6 eV for each Yb atom beyond its usual error, and divalent YbCl₂ by 0.4, in our tests against measurement. It also puts Yb's filled 4f levels too high, which narrows the gap of a compound of divalent Yb or closes it.", "Beside the open 4f shell of trivalent Ce, Eu or Yb, the gap in r²SCAN usually opens at the 4f levels, and was 4 to 8 times too narrow in our tests on five oxides.", "With spin–orbit coupling a gap in r²SCAN is usually too narrow, so it needn't be nearer the real one than the gap without.", "r²SCAN can choose the wrong magnetic order, or give one to a crystal that really has none."], "caution": "Some of these results are doubtful; see the notes after them.", "values": {"formation_energy_eV_per_atom": -2.583, "energy_above_hull_meV_per_atom": 10, "cohesive_energy_eV_per_atom": 4.85, "band_gap_eV": 0.83, "gap_is_direct": false, "least_direct_gap_eV": 0.85, "density_g_per_cm3": 10.22, "volume_Å3_per_atom": 14.18, "magnetic_order": "antiferromagnetic", "kind_of_order_is_decided_in_this_method": false, "net_moment_μB_per_formula_unit": 0.0, "formation_energy_with_spin_orbit_eV_per_atom": -2.622, "band_gap_with_spin_orbit_eV": 0.63, "dimensions_of_bonding": 3, "is_polar": false, "nearest_neighbours_Å": {"Hg–O": 1.99, "Yb–O": 2.18}, "neighbours": {"Yb1 and Yb2": "7 O at 2.18 to 2.51 Å", "Hg": "4 O (1 at 1.99, 1 at 2.00 and 2 at 2.72 Å, the nearest two 176° apart) [HgO₄, with angles of 81, 85, 92 and 176°]", "O1": "4 Yb (2 at 2.18, 1 at 2.20 and 1 at 2.29 Å)", "O2": "4 Yb (2 at 2.30, 1 at 2.48 and 1 at 2.51 Å) and 2 Hg at 2.72 Å", "O3 and O4": "1 Hg at 1.99 to 2.00 Å and 3 Yb at 2.28 to 2.38 Å"}, "shortest_distances_of_other_pairs_Å": {"Hg–Hg": 2.98, "Yb–Hg": 3.34, "Yb–Yb": 3.54}, "lowest_mixture_of_other_formulas": [{"formula": "Yb2O3", "space_group": "Ia-3", "share_of_atoms": 0.714, "formation_energy_eV_per_atom": -3.469, "structure_is_from": "the Materials Project"}, {"formula": "HgO", "space_group": "Pnma", "share_of_atoms": 0.286, "formation_energy_eV_per_atom": -0.403, "structure_is_from": "the Materials Project"}], "energy_above_that_mixture_meV_per_atom": 10}, "structure": {"cell": {"a": 13.411, "b": 3.544, "c": 9.958, "beta": 122.98}, "sites": [["Yb", "4i", 0.1183, 0, 0.4612], ["Yb", "4i", 0.3381, 0, 0.1996], ["Hg", "4i", 0.3874, 0, 0.8385], ["O", "4i", 0.0829, 0, 0.6523], ["O", "4i", 0.2668, 0, 0.3864], ["O", "4i", 0.2977, 0, 0.946], ["O", "4i", 0.4656, 0, 0.7163]], "relaxed_in": "r²SCAN", "before_relaxation": {"source": "a guess, made by putting other elements into another crystal's structure, and relaxing or resizing it with learned potentials", "space_group": "C2/m", "cell": {"a": 13.449, "b": 3.533, "c": 9.978, "beta": 123.06}, "sites": [["Yb", "4i", 0.1185, 0, 0.4617], ["Yb", "4i", 0.3386, 0, 0.1995], ["Hg", "4i", 0.3871, 0, 0.8383], ["O", "4i", 0.0831, 0, 0.6519], ["O", "4i", 0.2658, 0, 0.3865], ["O", "4i", 0.2975, 0, 0.947], ["O", "4i", 0.4661, 0, 0.7159]]}}, "notes_on_the_results": {"notes": ["The lowest orders that were compared lie within 1 meV per magnetic atom of each other, so in this method the crystal would order only below about 10 K, if at all, unless other pairs of spins couple more strongly.", "Through its 7 O, Yb1 shares edges with 9 Yb and 3 Hg, and corners with 1 Yb and 2 Hg. Through its 7 O, Yb2 shares edges with 8 Yb and 2 Hg, and corners with 1 Yb and 2 Hg. Through its 4 O, Hg shares edges with 5 Yb, and corners with 4 Yb and 2 Hg (Hg–O–Hg 81°).", "The relaxed crystal is itself among the listed phases, one built by analogy with a form of Ho₂HgO₄.", "The magnetic order is undecided, since the lowest states are too close to rank with confidence.", "The gap depends on the order: in r²SCAN and on the same k-points, another state, with a net moment of 2.0 μB per formula unit, has a gap that is 0.15 eV narrower.", "The band gap is indirect, from the zone-boundary point k = (0, 0, 0.5) to the zone-boundary point k = (0.5, 0.5, −0.5). The least direct gap lies at the zone-boundary point k = (0, 0, 0.5). Here k is in the reciprocal axes of the conventional cell."]}, "run_times": {"relaxation_and_ground_state": ["The learned potential PET-MAD, first guess at the structure, which DFT may not use (14 atoms): 19 s on 4 vCPUs (AMD EPYC).", "Our DFT code, r²SCAN single point, 10 runs (14 atoms): from 22 s (81 k-points, light settings) to 65 s (81 k-points, spin-polarised, light settings) on 4 vCPUs (Intel Xeon), summing to 7.0 min.", "Our DFT code, r²SCAN single point, 25 runs (spin-polarised): from 11 s (28 atoms, 40 k-points, light settings) to 65 s (14 atoms, 225 k-points) on 16 vCPUs, summing to 10 min.", "Our DFT code, r²SCAN relaxation (14 atoms, 108 k-points, spin-polarised, 6 steps): 29 s on 16 vCPUs (Intel Xeon).", "Our DFT code, r²SCAN single point with band energies, 3 runs (14 atoms, spin-polarised): from 30 s (81 k-points, bands at 12 k-points) to 2.2 min (225 k-points, bands at 182 k-points) on 16 vCPUs (Intel Xeon), summing to 4.0 min.", "Our DFT code, r²SCAN+SOC single point with band energies, 2 runs (14 atoms, 81 k-points): 69 s (with a search for the band edges over many further k-points) and 74 s (bands at 12 k-points) on 16 vCPUs (Intel Xeon).", "Together these used 5.1 vCPU-hours."]}}